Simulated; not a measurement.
{"material": "amorphous SiO₂/largely crystalline HfO₂ with an oxide layer of 50% Dy and 50% Sn", "family": "dipole layers between amorphous silica and largely crystalline hafnia", "design": {"dopant": "Sn", "codopant": "Dy", "share": 50}, "added_cations_1e14_per_cm2": {"Dy": 3.63, "Sn": 3.63}, "method": "Learned potentials made this structure. NEP89 quenched the two films, and PET-MAD relaxed them, and then, with every mass set to 25 u, melted the middle of the stack at 5000 K, held it at 3200 K for 4.5 ps, cooled it to 1400 K in 9 ps and then to 100 K, and relaxed it. r²SCAN in our DFT code at 500 eV (PAW, Γ point, dipole correction) then relaxed it for up to 12 steps, towards 0.12 eV/Å. Atoms tagged 0 stayed where the potentials put them, and those tagged 2 moved as one body. The undoped stacks' and crystalline oxides' values were calculated beforehand in our DFT code, with the same PAW files. A threshold shift is the vacuum step of a blank, which is the same stack with a layer of HfO₂, less this stack's. The learned potential is poor for open 4f shells, so it melted Y in place of Dy, and only the DFT relaxation tells the two apart. There Dy is trivalent, with its 4f electrons held in the core, so their levels are left out of the gap.", "check_against_measurements": "This method missed its check: for six elements, differences between mean shifts were 0.32 V off, where 0.25 was allowed and predicting no change gives 0.44. That supports a large change's direction, and not its size. The other quantities are unchecked. Measured with Dy alone, in other stacks: about −0.25 V from a 1 nm cap, of which an unknown share reached the interface (Van Elshocht et al., Journal of Vacuum Science and Technology B 27, 209, 2009). No measured shift was compared for Sn.", "limits": "There is no silicon channel, gate metal or fixed charge, and the layer was put at the interface by hand. The potentials have no explicit long-range electrostatics. PET-MAD's energies favour large dipoles more than r²SCAN's do, so it probably exaggerates differences between layers. The slab's free faces can set its gap. The melt's height is fixed by an assumed volume for each oxide, which the added thickness mostly repeats.", "note": "This is one small glass. Its step scatters from glass to glass by 0.6 to 1.2 V, depending on the layer, so only the mean of many is a prediction. A state's shares are as our DFT code divides it among the atoms, and another division would give other shares.", "caution": "Some of these results are doubtful; see the notes after them.", "zero_of_the_shifts": "The blank only adds HfO₂ to HfO₂, which should shift nothing, yet its vacuum step lies 0.26 ± 0.05 V from that of the stack with no layer, for an unknown cause. So the zero of these shifts is unsure by about that much, and those from the blank were mostly more negative than the measured ones. This layer's mean shift is negative from the blank and positive from the stack with no layer, so the calculation doesn't show which way it moves a threshold.", "threshold_shift_of_all_cells_V": {"mean": -0.231, "standard_error": 0.069, "cells": 121, "mean_from_the_stack_with_no_layer": 0.03}, "r2SCAN": {"vacuum_step_hafnia_less_silica_eV": -1.23, "slab_gap_eV": 3.233, "highest_filled_state_shares": {"Si": 0.0, "O": 0.96, "Hf": 0.04, "Dy": 0.0, "Sn": 0.0}, "lowest_empty_state_shares": {"Si": 0.02, "O": 0.59, "Hf": 0.04, "Dy": 0.04, "Sn": 0.31}, "threshold_shift_V": -0.25, "largest_force_left_eV_per_angstrom": 0.116, "dopants": {"Dy": {"effective_coordination_number": 5.07, "oxygen_bond_angstrom": 2.274, "share_of_its_oxygens_on_Si": 0.28, "share_of_its_oxygens_on_Hf": 0.56}, "Sn": {"effective_coordination_number": 5.17, "oxygen_bond_angstrom": 2.046, "share_of_its_oxygens_on_Si": 0.24, "share_of_its_oxygens_on_Hf": 0.59}}, "Si_O_Si_bridges": 43, "oxygens_on_one_Si": 10, "O_O_bonds": 0}, "structure_from_the_learned_potentials": {"cell_angstrom": [10.5, 10.5, 29.0], "elements": "Si O Si O O O O O O Si O O Si O O O Si O O O Si O O O Si O O O O O Si O Si Si Si Si Si Si O O O O O Si Si O O O Si O O Si O Si Si O O Si O Si O O O O Si O O O O O Si O O Hf O O O O O O O O Hf Hf O Hf O O Hf O O O O O O O O O Hf Hf Hf Hf Hf Hf Hf O Hf O O O O O Hf Hf Hf Hf O O O Hf O O O Hf O O O Hf O O O O O Hf Hf O O O O Hf O Hf O O Dy Sn Sn O O O O O O O O O Sn Sn Dy O O Dy O Dy O O", "tags": "0010100110000100011111110000010100001110001101101101011001100100011011102112212211121121212121122212121112211112112122112222112222121221121212211111111111111111111111", "positions_angstrom": [[4.132, 8.754, 5.741], [2.688, 8.373, 5.04], [8.092, 10.091, 11.968], [7.721, 10.191, 6.103], [7.378, 10.061, 13.436], [3.812, 10.216, 6.349], [1.936, 1.716, 5.86], [3.892, 3.127, 9.936], [7.768, 1.942, 14.799], [5.612, 3.394, 6.453], [0.353, 2.418, 7.95], [10.269, 0.332, 6.456], [8.254, 7.881, 8.277], [9.448, 2.861, 10.117], [8.756, 3.938, 7.712], [3.432, 5.638, 8.16], [9.342, 2.672, 8.543], [2.161, 1.206, 10.748], [1.984, 7.371, 12.044], [6.472, 2.513, 10.263], [3.424, 8.015, 11.428], [5.737, 5.058, 10.232], [3.338, 4.912, 15.888], [1.516, 6.082, 9.813], [0.407, 1.832, 6.411], [3.043, 1.366, 8.129], [9.001, 9.326, 8.26], [4.945, 4.82, 6.03], [0.233, 7.231, 5.361], [8.801, 8.67, 11.762], [9.237, 6.753, 5.8], [3.242, 7.965, 9.793], [8.638, 3.799, 6.085], [2.546, 6.866, 8.785], [3.883, 5.871, 6.605], [1.753, 7.31, 5.887], [1.063, 6.158, 11.369], [5.892, 1.174, 10.994], [4.613, 0.662, 10.163], [9.83, 2.774, 5.584], [2.514, 5.866, 5.709], [5.71, 3.415, 8.058], [0.307, 2.507, 12.379], [1.07, 3.612, 13.29], [7.04, 8.724, 5.883], [3.721, 7.456, 14.583], [3.638, 9.354, 12.292], [8.46, 1.379, 8.065], [5.42, 3.578, 9.618], [9.174, 0.757, 11.802], [4.424, 7.41, 6.629], [8.568, 7.172, 11.225], [5.634, 8.903, 5.079], [5.829, 5.893, 11.614], [9.354, 2.365, 11.648], [9.16, 6.843, 7.422], [8.917, 5.226, 5.372], [3.311, 1.579, 9.727], [8.026, 7.267, 9.714], [3.354, 1.25, 6.561], [6.888, 8.104, 7.405], [9.967, 6.399, 11.366], [7.098, 3.296, 5.788], [4.581, 2.198, 6.049], [8.854, 0.055, 7.215], [2.386, 2.804, 13.795], [6.894, 10.387, 10.928], [1.863, 7.658, 7.506], [7.331, 6.431, 11.963], [4.762, 7.106, 11.699], [7.738, 0.263, 14.934], [8.114, 7.74, 5.137], [9.17, 1.49, 23.906], [3.604, 2.393, 15.471], [2.321, 1.62, 20.343], [6.361, 1.488, 23.956], [9.171, 4.992, 23.904], [6.702, 8.482, 20.214], [1.431, 3.239, 22.145], [3.926, 8.489, 23.907], [1.932, 3.222, 18.382], [10.093, 1.753, 19.792], [9.132, 3.394, 15.674], [10.465, 10.237, 23.533], [2.16, 1.148, 16.718], [0.916, 3.156, 20.054], [3.921, 1.495, 23.902], [9.097, 5.132, 16.736], [7.798, 1.49, 22.433], [7.385, 5.066, 20.374], [3.962, 6.738, 21.947], [9.739, 10.014, 18.022], [9.177, 8.491, 23.907], [7.374, 1.421, 20.348], [6.338, 6.952, 14.887], [3.918, 4.993, 23.908], [6.36, 4.988, 23.958], [3.956, 3.246, 21.947], [8.733, 1.289, 18.574], [5.215, 6.739, 23.533], [5.819, 6.598, 19.891], [2.55, 4.99, 22.431], [6.295, 3.232, 19.927], [8.272, 8.54, 18.245], [0.795, 6.572, 19.973], [6.681, 3.24, 22.144], [10.468, 6.739, 23.529], [0.161, 3.87, 14.59], [8.416, 8.011, 16.451], [4.973, 1.748, 19.671], [4.04, 10.029, 18.784], [9.207, 3.238, 21.95], [0.482, 0.019, 16.316], [2.801, 8.39, 18.419], [7.798, 4.99, 22.433], [5.849, 10.404, 19.939], [9.21, 10.238, 21.949], [1.112, 4.99, 23.954], [10.204, 4.765, 19.609], [3.197, 1.511, 18.528], [1.111, 1.488, 23.96], [6.367, 8.491, 23.959], [6.684, 10.238, 22.141], [5.211, 3.24, 23.531], [7.702, 3.272, 18.44], [1.972, 8.315, 20.209], [6.686, 6.741, 22.146], [5.218, 10.238, 23.531], [1.434, 10.24, 22.145], [3.961, 10.236, 21.95], [5.013, 4.713, 19.5], [9.211, 6.741, 21.947], [10.044, 6.9, 14.399], [2.554, 8.491, 22.433], [2.547, 1.49, 22.434], [4.26, 2.708, 17.34], [2.128, 5.014, 20.382], [1.437, 6.741, 22.139], [9.507, 7.2, 19.139], [10.461, 3.238, 23.533], [3.911, 0.668, 14.528], [7.803, 8.49, 22.434], [1.118, 8.488, 23.956], [1.755, 6.574, 18.247], [1.464, 7.818, 14.692], [8.558, 5.278, 18.664], [6.631, 3.181, 13.512], [1.383, 4.906, 12.356], [7.057, 6.613, 18.324], [5.439, 4.912, 12.858], [1.632, 8.858, 16.788], [7.737, 4.555, 14.668], [5.206, 3.489, 14.858], [9.242, 10.404, 15.29], [6.44, 10.246, 15.698], [8.232, 3.249, 12.346], [8.312, 6.483, 15.211], [4.771, 5.683, 14.759], [2.314, 0.637, 12.852], [1.194, 9.951, 14.389], [4.344, 7.145, 18.642], [3.274, 4.919, 18.125], [5.662, 1.67, 12.529], [5.109, 9.295, 14.28], [7.157, 10.322, 18.44], [9.756, 1.955, 16.914]]}, "structure_after_r2SCAN": {"cell_angstrom": [10.5, 10.5, 29.0], "elements": "Si O Si O O O O O O Si O O Si O O O Si O O O Si O O O Si O O O O O Si O Si Si Si Si Si Si O O O O O Si Si O O O Si O O Si O Si Si O O Si O Si O O O O Si O O O O O Si O O Hf O O O O O O O O Hf Hf O Hf O O Hf O O O O O O O O O Hf Hf Hf Hf Hf Hf Hf O Hf O O O O O Hf Hf Hf Hf O O O Hf O O O Hf O O O Hf O O O O O Hf Hf O O O O Hf O Hf O O Dy Sn Sn O O O O O O O O O Sn Sn Dy O O Dy O Dy O O", "tags": "0010100110000100011111110000010100001110001101101101011001100100011011102112212211121121212121122212121112211112112122112222112222121221121212211111111111111111111111", "positions_angstrom": [[4.132, 8.754, 5.741], [2.688, 8.373, 5.04], [8.04, 10.003, 11.903], [7.721, 10.191, 6.103], [7.265, 9.952, 13.339], [3.812, 10.216, 6.349], [1.936, 1.716, 5.86], [3.902, 3.073, 9.96], [7.673, 1.81, 14.722], [5.612, 3.394, 6.453], [0.353, 2.418, 7.95], [10.269, 0.332, 6.456], [8.254, 7.881, 8.277], [9.433, 2.84, 10.115], [8.756, 3.938, 7.712], [3.432, 5.638, 8.16], [9.342, 2.672, 8.543], [2.157, 1.153, 10.74], [1.952, 7.283, 12.024], [6.463, 2.429, 10.223], [3.392, 7.935, 11.431], [5.749, 5.005, 10.218], [3.235, 4.772, 15.829], [1.506, 6.048, 9.783], [0.407, 1.832, 6.411], [3.043, 1.366, 8.129], [9.001, 9.326, 8.26], [4.945, 4.82, 6.03], [0.233, 7.231, 5.361], [8.799, 8.6, 11.738], [9.237, 6.753, 5.8], [3.237, 7.943, 9.8], [8.638, 3.799, 6.085], [2.546, 6.866, 8.785], [3.883, 5.871, 6.605], [1.753, 7.31, 5.887], [1.033, 6.076, 11.332], [5.872, 1.078, 10.92], [4.594, 0.582, 10.089], [9.83, 2.774, 5.584], [2.514, 5.866, 5.709], [5.71, 3.415, 8.058], [0.249, 2.418, 12.354], [1.013, 3.524, 13.255], [7.04, 8.724, 5.883], [3.6, 7.319, 14.535], [3.603, 9.278, 12.282], [8.46, 1.379, 8.065], [5.421, 3.525, 9.616], [9.111, 0.684, 11.759], [4.424, 7.41, 6.629], [8.546, 7.104, 11.208], [5.634, 8.903, 5.079], [5.806, 5.823, 11.606], [9.298, 2.291, 11.622], [9.16, 6.843, 7.422], [8.917, 5.226, 5.372], [3.304, 1.536, 9.723], [8.004, 7.239, 9.7], [3.354, 1.25, 6.561], [6.888, 8.104, 7.405], [9.937, 6.311, 11.325], [7.098, 3.296, 5.788], [4.581, 2.198, 6.049], [8.854, 0.055, 7.215], [2.323, 2.704, 13.757], [6.874, 10.292, 10.826], [1.863, 7.658, 7.506], [7.301, 6.379, 11.957], [4.728, 7.029, 11.704], [7.64, 0.134, 14.833], [8.114, 7.74, 5.137], [8.976, 1.274, 23.803], [3.519, 2.278, 15.429], [2.111, 1.397, 20.234], [6.167, 1.272, 23.853], [8.977, 4.776, 23.8], [6.551, 8.272, 20.128], [1.237, 3.023, 22.041], [3.732, 8.273, 23.804], [1.757, 3.026, 18.29], [9.884, 1.572, 19.667], [9.045, 3.258, 15.591], [10.271, 10.021, 23.429], [2.047, 0.996, 16.616], [0.725, 2.95, 19.952], [3.727, 1.279, 23.799], [8.958, 4.977, 16.659], [7.604, 1.274, 22.33], [7.216, 4.852, 20.272], [3.768, 6.522, 21.844], [9.55, 9.842, 17.903], [8.983, 8.275, 23.803], [7.196, 1.224, 20.237], [6.212, 6.804, 14.816], [3.724, 4.776, 23.804], [6.166, 4.772, 23.854], [3.762, 3.03, 21.844], [8.541, 1.105, 18.443], [5.021, 6.523, 23.43], [5.64, 6.394, 19.81], [2.356, 4.774, 22.328], [6.114, 3.023, 19.817], [8.095, 8.354, 18.146], [0.602, 6.372, 19.879], [6.487, 3.024, 22.04], [10.274, 6.523, 23.425], [0.1, 3.775, 14.556], [8.247, 7.84, 16.355], [4.791, 1.53, 19.614], [3.866, 9.825, 18.691], [9.013, 3.022, 21.846], [0.346, -0.112, 16.237], [2.617, 8.19, 18.349], [7.604, 4.774, 22.329], [5.676, 10.191, 19.846], [9.016, 10.022, 21.846], [0.917, 4.774, 23.851], [10.017, 4.567, 19.502], [3.042, 1.33, 18.45], [0.917, 1.272, 23.857], [6.173, 8.275, 23.855], [6.49, 10.022, 22.038], [5.016, 3.024, 23.427], [7.511, 3.085, 18.315], [1.787, 8.118, 20.124], [6.492, 6.525, 22.043], [5.024, 10.022, 23.428], [1.24, 10.024, 22.041], [3.767, 10.02, 21.847], [4.828, 4.518, 19.454], [9.017, 6.525, 21.843], [9.939, 6.762, 14.31], [2.359, 8.274, 22.33], [2.353, 1.274, 22.33], [4.132, 2.572, 17.315], [1.93, 4.807, 20.274], [1.243, 6.525, 22.036], [9.325, 7.011, 19.043], [10.267, 3.022, 23.43], [3.851, 0.559, 14.478], [7.609, 8.274, 22.331], [0.924, 8.272, 23.853], [1.559, 6.395, 18.153], [1.345, 7.72, 14.649], [8.37, 5.088, 18.564], [6.54, 3.06, 13.452], [1.346, 4.815, 12.317], [6.864, 6.409, 18.225], [5.379, 4.81, 12.81], [1.458, 8.702, 16.716], [7.648, 4.42, 14.591], [5.121, 3.363, 14.81], [9.141, 10.243, 15.161], [6.363, 10.112, 15.623], [8.168, 3.16, 12.32], [8.203, 6.337, 15.099], [4.652, 5.559, 14.706], [2.266, 0.546, 12.831], [1.114, 9.84, 14.321], [4.157, 6.947, 18.584], [3.096, 4.739, 18.07], [5.614, 1.554, 12.455], [5.011, 9.154, 14.24], [6.968, 10.118, 18.342], [9.624, 1.788, 16.807]]}, "notes_on_the_results": {"known_limit": "Where our DFT code holds a lanthanide's 4f shell in the core, it uses pslibrary's PAW files with an added f projector. That projector was set by agreement with VASP, so a repeat in VASP isn't wholly independent. "}, "run_times": ["melt and quench of 2 cells with the learned potential PET-MAD, 64 runs (166 atoms): 2,540 to 7,335 s each on 4 vCPUs (AMD EPYC, Intel Xeon).", "r²SCAN relaxation in our DFT code, 127 runs (166 atoms): 110 to 2,167 s each on 16 vCPUs (AMD EPYC, Intel Xeon).", "HSE06 single point in our DFT code, 3 runs (166 atoms): 571 to 743 s each on 16 vCPUs (AMD EPYC)."]}